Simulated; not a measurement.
{"formula": "Ba3PdAu", "space_group": "Amm2", "property": "optical response and colour of a metal", "method": {"name": "r²SCAN", "program": "dft", "known_error": "In our tests on 21 metals, its reflectance near 633 nm missed the measured one by 4 percentage points in the median, but by 19 to 28 in copper, TiN and AuAl₂, and in an earlier test by 38 in VN."}, "notes": ["The spectrum is that of independent particles, without local fields or spin–orbit coupling. The free electrons' damping isn't calculated, but taken as 0.1 eV. The transitions between bands are smeared by 0.1 eV, and their lifetimes, which would smooth peaks and dips, are left out.", "A reflectance is a flat surface's at normal incidence, and the colour is that of its mirror reflection in daylight. They and ε are means over polarisations. The film is free-standing and has that mean ε, and the sunlight is AM1.5G. The sphere is far smaller than the wavelength, and a value for a range is a mean over photon energy.", "r²SCAN puts the filled d bands of Au too high, so any transitions from them begin too low, in a true metal by some tenths of an eV.", "The lowest plasmon is taken as the first energy at which ε₁ rises through zero with an ε₂ under 2, or under 5 if that zero is sharp. The strongest peak of energy loss can lie far higher. Over 8 eV ε₁ often grazes zero, so the plasmon can be many eV wide, and another zero could have counted. Its energy hasn't been tested against measurement."], "values": {"unscreened_plasma_energy_of_free_electrons_eV": 1.75, "least_unscreened_plasma_energy_over_polarisations_eV": 1.46, "polarisation_of_plasmon_and_onset": "along a", "lowest_plasmon_eV": 8.29, "interband_onset_eV": null, "reflectance_percent": {"450 nm": 29, "550 nm": 45, "633 nm": 48, "650 nm": 48}, "permittivity_at_633_nm": {"ε1": -2.7, "ε2": 9.0}, "interband_ε2": {"0.5 eV": 52, "0.75 eV": 29, "1 eV": 23, "1.25 eV": 18, "1.5 eV": 13, "2 eV": 8.5, "3 eV": 5.5, "5 eV": 4.0}, "plasmonic_quality_−ε1/ε2_at_633_nm": 0.3, "colour_CIELAB": {"L*": 72, "a*": -2, "b*": 16, "C*": 16}, "sunlight_absorbed_by_an_opaque_piece_percent": 50, "daylight_through_a_10_nm_film_percent": 50, "width_of_hyperbolic_range_eV": 0.0, "absorption_of_a_small_sphere_in_water_um2_per_um3": {"400 to 700 nm": 34, "700 to 1350 nm": 10}, "mean_interband_ε2_from_800_to_2500_nm": 25}, "structure": {"cell": {"a": 4.439, "b": 15.736, "c": 11.413}, "sites": [["Ba", "4d", 0, 0.1226, 0], ["Ba", "4d", 0, 0.1244, 0.3503], ["Ba", "4e", 0.5, 0.1457, 0.6804], ["Pd", "4e", 0.5, 0.2486, 0.4282], ["Au", "2a", 0, 0, 0.751], ["Au", "2b", 0.5, 0, 0.1784]], "relaxed_in": "r²SCAN", "starting_structure": "a calculated one from the Alexandria database"}, "ground_state": {"method": "r²SCAN", "program": "dft", "energy_above_hull_meV_per_atom": 65, "magnetic_order": "none"}, "notes_on_the_results": {"notes": ["The free electrons' plasma energy is 1.75 eV (2.2 along a, 1.5 along b and 1.5 along c). The plasmon is given for light polarised along a, where the crystal conducts best. That polarisation's ε₁ first rises through zero at 2.70 eV, but with an ε₂ of 4.9 that is too damped to count as a plasmon. With such a loss a zero counts only if its width is under a fifth of its energy, and this one's width is 2.00 eV. The lowest zero that is sharp, or has little loss, is the plasmon at 8.29 eV. By axis, the lowest plasmons are: none under 8 eV (a zero at 2.70 eV is too damped) along a, none under 8 eV (a zero at 0.32 eV is too damped) along b and 7.39 eV (a zero at 0.26 eV is too damped) along c.", "Up to 8 eV, the mean ε₂ of the transitions between bands has a local peak of 5.6 at 3.8 eV. For light polarised along a, the ε₂ of the transitions between bands is already over 1 at 0.3 eV, the lowest energy that is looked at, so no onset is given. A clear window, in which it stays under 1 just above the plasmon, is looked for only where the plasmon lies under 5 eV.", "At 633 nm, by axis, ε is −3.9 + 10i along a, −0.60 + 8.1i along b and −3.6 + 8.8i along c. Depending on the polarisation, it reflects 52% along a, 40% along b and 51% along c, a contrast of 12 points.", "Between 0.5 and 5 eV, a small sphere of it in water absorbs with its most prominent peak at 2.56 eV, where its cross-section for each volume is 42 μm² per μm³ and ε is −2.0 + 4.5i for the polarisation that absorbs most. By 5 eV that cross-section has risen further, to 93. The sphere's plasmon needs ε₁ near −3.5 and a small ε₂.", "From 7.40 eV to 8 eV, the highest that is looked at, ε₁ is negative for one polarisation and positive for another, and that is the widest of several such stretches. But to count as hyperbolic it has to be larger in size than ε₂ in both, and no such range is 0.05 eV wide. Within that stretch it comes nearest at 7.64 eV, where ε is −0.24 + 1.6i along a, −0.16 + 1.7i along b and 0.19 + 1.3i along c."]}, "run_times": {"this_property": ["r²SCAN single point with independent-particle optics (10 atoms, 150 k-points, 212 bands, k·p interpolation between the k-points): 9.1 min on 4 vCPUs (Intel Xeon)."]}}